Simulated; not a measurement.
{"formula": "YGaS3", "space_group": "Ama2", "property": "spin–orbit splittings at the band edges", "method": {"name": "r²SCAN with spin–orbit coupling", "program": "dft", "known_error": "In our tests on 11 semiconductors with no atom heavier than tellurium, r²SCAN's split-off energies were typically 5% under the measured ones (in Carrier and Wei, arXiv:cond-mat/0403409), while its gaps are usually too narrow, and its spin splittings have had only one test against measurement (Sakano et al., arXiv:1205.3005)."}, "notes": ["The bands, and so the gap, were made self-consistent with spin–orbit coupling, with no atom moved.", "The remaining notes are on the crystal's structure and ground state.", "The gap in r²SCAN+rVV10 is typically 20 to 30% too narrow, by our tests."], "structure": {"cell": {"a": 3.861, "b": 20.722, "c": 6.328}, "sites": [["Y", "4b", 0.25, 0.1698, 0], ["Ga", "4b", 0.25, 0.3834, 0.0646], ["S", "4b", 0.25, 0.0713, 0.7063], ["S", "4b", 0.25, 0.2822, 0.2301], ["S", "4b", 0.25, 0.39, 0.7133]], "relaxed_in": "r²SCAN+rVV10", "starting_structure": "a calculated one from the Alexandria database"}, "values": {"r²SCAN_gap_without_the_coupling_eV": 2.23, "r²SCAN_gap_with_the_coupling_eV": 2.22, "valence_top_at": "Γ", "conduction_bottom_at": "Γ", "valence_spin_splitting_meV": 0, "valence_spin_splitting_coefficient_α_eV_Å": "under 0.05", "conduction_spin_splitting_meV": 0, "conduction_spin_splitting_coefficient_α_eV_Å": "under 0.05"}, "ground_state": {"method": "r²SCAN+rVV10", "program": "dft", "energy_above_hull_meV_per_atom": 63, "magnetic_order": "none"}, "notes_on_the_results": {"notes": ["Without the coupling, neither edge is a threefold level that lies clear of the other bands, so no split-off energy is given.", "Spins at the valence edge: the band's two branches lie within 1 meV of each other. Near Γ they have no splitting that is linear in k, or one with a coefficient under 0.05 eV Å. The fit gives about 0.005, which is too small to be resolved here.", "Spins at the conduction edge: the band's two branches lie within 1 meV of each other. Near Γ they have no splitting that is linear in k, or one with a coefficient under 0.05 eV Å. The fit gives about 0.031, which is too small to be resolved here."]}, "run_times": {"this_property": ["r²SCAN single point, 2 runs (10 atoms): 8 s (36 k-points) and 15 s (144 k-points) on 4 vCPUs (AMD EPYC).", "r²SCAN single point with band energies, 2 runs (10 atoms, 36 k-points): 12 s (bands at 9 k-points) and 25 s (bands at 61 k-points) on 4 vCPUs (AMD EPYC).", "r²SCAN+SOC single point with band energies (10 atoms, 36 k-points, with a search for the band edges over many further k-points): 31 s on 16 vCPUs (AMD EPYC).", "Together these used 12 vCPU-minutes."]}}